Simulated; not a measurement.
{"series": "The ions of M(CO)3(NH3), in the gas", "what_changes": "the central atom, M", "about": "These values are gathered from the members' own records, and the series may have further members that aren't given here. A pair of members is compared in the methods that have both. The methods disagree on it if two put it in opposite orders, each by more than any stated margin, and it's otherwise too close to tell if one is within that margin. Signs are counted likewise. A percentage is null where the mean size is within the margin. Agreement between methods doesn't show that they're right.", "quantities": [{"quantity": "the vertical ionisation energy, in eV", "methods_and_checks": ["Single points in PySCF, in a triple-zeta basis with diffuse functions (quadruple zeta for CCSD(T)), on ωB97X-D3(BJ) structures, with a shared spin–orbit shift and, unless the value is vertical, zero-point energy. A member may never have been made. The check that follows covers only the members that are marked as within it. On 24 measured vertical ionisation energies of transition metals' compounds (d⁰ and d¹⁰ halides and oxides, metallocenes and two carbonyls), ωB97M-V is off by a mean of 0.22 eV (2.3%), which passes the limit of 5% that was set beforehand, as do its trends."], "members": [{"member": "Mo(CO)3(NH3)", "ωB97M-V": 7.29, "PBE0-D3(BJ)": 7.5, "r²SCAN-D4": 7.54, "B2GP-PLYP-D3(BJ)": 7.67, "CCSD(T)": 7.54}, {"member": "W(CO)3(NH3)", "ωB97M-V": 7.13, "PBE0-D3(BJ)": 7.35, "r²SCAN-D4": 7.37, "B2GP-PLYP-D3(BJ)": 7.49, "CCSD(T)": 7.4}, {"member": "Fe(CO)3(NH3)", "note": "In the reference determinant of CCSD(T), Fe(CO)3(NH3) is a mixture of spins (⟨S²⟩ is 2.49, against 2.00 for a pure triplet), which makes CCSD(T) and B2GP-PLYP-D3(BJ) less sure.", "ωB97M-V": 6.86, "PBE0-D3(BJ)": 7.07, "r²SCAN-D4": 7.5, "B2GP-PLYP-D3(BJ)": 6.83, "CCSD(T)": 7.12}, {"member": "Ru(CO)3(NH3)", "ωB97M-V": 7.34, "PBE0-D3(BJ)": 7.49, "r²SCAN-D4": 7.62, "B2GP-PLYP-D3(BJ)": 7.86, "CCSD(T)": 7.63}, {"member": "Ni(CO)3(NH3)", "note": "ωB97M-V is 0.57 eV from CCSD(T) for this value, so the main value is unsure. CCSD(T) is unsure, since its triples move it by 1.01 eV for this value. Its own record has more doubts.", "ωB97M-V": 7.33, "PBE0-D3(BJ)": 7.47, "r²SCAN-D4": 8.0, "CCSD(T)": 7.9}, {"member": "Pt(CO)3(NH3)", "ωB97M-V": 8.33, "PBE0-D3(BJ)": 8.4, "r²SCAN-D4": 8.42, "B2GP-PLYP-D3(BJ)": 8.64, "CCSD(T)": 8.47}]}, {"quantity": "the adiabatic ionisation energy, in eV", "methods_and_checks": ["Single points in PySCF, in a triple-zeta basis with diffuse functions (quadruple zeta for CCSD(T)), on ωB97X-D3(BJ) structures, with a shared spin–orbit shift and, unless the value is vertical, zero-point energy. A member may never have been made. Each ion has the lowest form that any start reached. Other isomers weren't searched for, and may lie lower. The check that follows covers only the members that are marked as within it. On 23 measured adiabatic ionisation energies of transition metals' compounds (small oxides, carbonyls, Cp compounds and three monofluorides), ωB97M-V is off by a mean of 0.22 eV (2.9%), which passes the limit of 5% that was set beforehand, as do its trends."], "members": [{"member": "Mo(CO)3(NH3)", "note": "ωB97M-V is 0.37 eV from CCSD(T) for this value, so the main value is unsure.", "ωB97M-V": 6.9, "PBE0-D3(BJ)": 7.24, "r²SCAN-D4": 7.37, "B2GP-PLYP-D3(BJ)": 7.43, "CCSD(T)": 7.27}, {"member": "W(CO)3(NH3)", "ωB97M-V": 6.93, "PBE0-D3(BJ)": 7.26, "r²SCAN-D4": 7.35, "B2GP-PLYP-D3(BJ)": 7.38, "CCSD(T)": 7.27}, {"member": "Fe(CO)3(NH3)", "note": "The methods disagree on the spin of Fe(CO)3(NH3)⁺: the doublet is lower in r²SCAN-D4 and B2GP-PLYP-D3(BJ), by up to 0.24 eV. The relaxed Fe(CO)3(NH3)⁺ is taken as the quartet in every method. ωB97M-V is 0.60 eV from CCSD(T) for this value, so the main value is unsure. Its own record has more doubts.", "ωB97M-V": 6.07, "PBE0-D3(BJ)": 6.48, "r²SCAN-D4": 7.17, "B2GP-PLYP-D3(BJ)": 6.31, "CCSD(T)": 6.67}, {"member": "Ru(CO)3(NH3)", "note": "ωB97M-V is 0.39 eV from CCSD(T) for this value, so the main value is unsure.", "ωB97M-V": 6.46, "PBE0-D3(BJ)": 6.75, "r²SCAN-D4": 6.97, "B2GP-PLYP-D3(BJ)": 7.14, "CCSD(T)": 6.86}, {"member": "Ni(CO)3(NH3)", "note": "ωB97M-V is 0.82 eV from CCSD(T) for this value, so the main value is unsure. CCSD(T) is unsure, since its triples move it by 1.24 eV for this value. Its own record has more doubts.", "ωB97M-V": 6.67, "PBE0-D3(BJ)": 6.95, "r²SCAN-D4": 7.72, "B2GP-PLYP-D3(BJ)": 9.06, "CCSD(T)": 7.49}, {"member": "Pt(CO)3(NH3)", "ωB97M-V": 7.39, "PBE0-D3(BJ)": 7.48, "r²SCAN-D4": 7.61, "B2GP-PLYP-D3(BJ)": 7.66, "CCSD(T)": 7.48}], "agreement": {"margin": 0.05, "all methods": {"on_each_member's_sign": {"agree": 6, "disagree": 0}, "on_each_pair's_order": {"agree": 10, "disagree": 4, "too_close_to_tell": 1}}, "PBE0-D3(BJ) against ωB97M-V": {"on_each_member's_sign": {"agree": 6, "disagree": 0}, "on_each_pair's_order": {"agree": 14, "disagree": 0, "too_close_to_tell": 1}, "mean_difference": 0.29, "mean_absolute_difference_as_percent_of_the_mean_size": 4.3, "mean_absolute_difference_in_changes_between_members_as_percent_of_their_mean_size": 22.1}, "r²SCAN-D4 against ωB97M-V": {"on_each_member's_sign": {"agree": 6, "disagree": 0}, "on_each_pair's_order": {"agree": 10, "disagree": 4, "too_close_to_tell": 1}, "mean_difference": 0.628, "mean_absolute_difference_as_percent_of_the_mean_size": 9.3, "mean_absolute_difference_in_changes_between_members_as_percent_of_their_mean_size": 76.8}, "B2GP-PLYP-D3(BJ) against ωB97M-V": {"on_each_member's_sign": {"agree": 6, "disagree": 0}, "on_each_pair's_order": {"agree": 11, "disagree": 3, "too_close_to_tell": 1}, "mean_difference": 0.76, "mean_absolute_difference_as_percent_of_the_mean_size": 11.3, "mean_absolute_difference_in_changes_between_members_as_percent_of_their_mean_size": 146.4}, "CCSD(T) against ωB97M-V": {"on_each_member's_sign": {"agree": 6, "disagree": 0}, "on_each_pair's_order": {"agree": 11, "disagree": 2, "too_close_to_tell": 2}, "mean_difference": 0.437, "mean_absolute_difference_as_percent_of_the_mean_size": 6.5, "mean_absolute_difference_in_changes_between_members_as_percent_of_their_mean_size": 54.1}}}, {"quantity": "the adiabatic electron affinity, in eV", "methods_and_checks": ["Single points in PySCF, in a triple-zeta basis with diffuse functions (quadruple zeta for CCSD(T)), on ωB97X-D3(BJ) structures, with a shared spin–orbit shift and, unless the value is vertical, zero-point energy. A member may never have been made. Each ion has the lowest form that any start reached. Other isomers weren't searched for, and may lie lower. The check that follows covers only the members that are marked as within it. On 36 measured adiabatic electron affinities of transition metals' compounds (mostly oxides and carbonyls, with only two halides), ωB97M-V is off by a mean of 0.20 eV (9.8%), which passes the limit of 12% that was set beforehand, as do its trends."], "members": [{"member": "Mo(CO)3(NH3)", "ωB97M-V": 0.6, "PBE0-D3(BJ)": 0.83, "r²SCAN-D4": 0.89, "B2GP-PLYP-D3(BJ)": 0.84, "CCSD(T)": 0.83}, {"member": "W(CO)3(NH3)", "ωB97M-V": 0.86, "PBE0-D3(BJ)": 1.05, "r²SCAN-D4": 1.11, "B2GP-PLYP-D3(BJ)": 1.05, "CCSD(T)": 1.04}, {"member": "Fe(CO)3(NH3)", "note": "ωB97M-V is 0.37 eV from CCSD(T) for this value, so the main value is unsure. In the reference determinant of CCSD(T), Fe(CO)3(NH3) is a mixture of spins (⟨S²⟩ is 2.49, against 2.00 for a pure triplet), which makes CCSD(T) and B2GP-PLYP-D3(BJ) less sure. Its own record has more doubts.", "ωB97M-V": 0.44, "PBE0-D3(BJ)": 0.63, "r²SCAN-D4": 1.0, "B2GP-PLYP-D3(BJ)": 0.34, "CCSD(T)": 0.82}, {"member": "Ru(CO)3(NH3)", "ωB97M-V": 0.52, "PBE0-D3(BJ)": 0.67, "r²SCAN-D4": 0.82, "B2GP-PLYP-D3(BJ)": 0.77, "CCSD(T)": 0.64}, {"member": "Ni(CO)3(NH3)", "note": "Ni(CO)3(NH3)⁻ has 1 stretched or broken Ni–N bond (3.63 Å). Without the long bond, its pieces are C3NiO3 (Hirshfeld charge -0.94) and NH3 (Hirshfeld charge -0.06). So this value isn't comparable with an intact ion's. In the reference determinant of B2GP-PLYP-D3(BJ), Ni(CO)3(NH3)⁻ is a mixture of spins (⟨S²⟩ is 0.98, against 0.75 for a pure doublet), which makes B2GP-PLYP-D3(BJ) less sure.", "ωB97M-V": 0.56, "PBE0-D3(BJ)": 0.82, "r²SCAN-D4": 0.91, "B2GP-PLYP-D3(BJ)": 0.08, "CCSD(T)": 0.48}, {"member": "Pt(CO)3(NH3)", "note": "Pt(CO)3(NH3)⁻ has 1 stretched or broken Pt–N bond (3.81 Å). Without the long bond, its pieces are C3O3Pt (Hirshfeld charge -0.93) and NH3 (Hirshfeld charge -0.07). So this value isn't comparable with an intact ion's.", "ωB97M-V": 1.16, "PBE0-D3(BJ)": 1.42, "r²SCAN-D4": 1.55, "B2GP-PLYP-D3(BJ)": 1.28, "CCSD(T)": 1.26}], "agreement": {"margin": 0.05, "all methods": {"on_each_member's_sign": {"agree": 6, "disagree": 0}, "on_each_pair's_order": {"agree": 10, "disagree": 4, "too_close_to_tell": 1}}, "PBE0-D3(BJ) against ωB97M-V": {"on_each_member's_sign": {"agree": 6, "disagree": 0}, "on_each_pair's_order": {"agree": 12, "disagree": 0, "too_close_to_tell": 3}, "mean_difference": 0.213, "mean_absolute_difference_as_percent_of_the_mean_size": 30.9, "mean_absolute_difference_in_changes_between_members_as_percent_of_their_mean_size": 17.2}, "r²SCAN-D4 against ωB97M-V": {"on_each_member's_sign": {"agree": 6, "disagree": 0}, "on_each_pair's_order": {"agree": 10, "disagree": 3, "too_close_to_tell": 2}, "mean_difference": 0.357, "mean_absolute_difference_as_percent_of_the_mean_size": 51.7, "mean_absolute_difference_in_changes_between_members_as_percent_of_their_mean_size": 40.8}, "B2GP-PLYP-D3(BJ) against ωB97M-V": {"on_each_member's_sign": {"agree": 6, "disagree": 0}, "on_each_pair's_order": {"agree": 12, "disagree": 1, "too_close_to_tell": 2}, "mean_difference": 0.0367, "mean_absolute_difference_as_percent_of_the_mean_size": 33.3, "mean_absolute_difference_in_changes_between_members_as_percent_of_their_mean_size": 101.7}, "CCSD(T) against ωB97M-V": {"on_each_member's_sign": {"agree": 6, "disagree": 0}, "on_each_pair's_order": {"agree": 10, "disagree": 2, "too_close_to_tell": 3}, "mean_difference": 0.155, "mean_absolute_difference_as_percent_of_the_mean_size": 26.3, "mean_absolute_difference_in_changes_between_members_as_percent_of_their_mean_size": 59.0}}}, {"quantity": "the peak of the total cross section for ionisation by electrons, in Å²", "methods_and_checks": ["The binary-encounter-Bethe (BEB) model, on PySCF's Hartree–Fock orbitals with its threshold moved to DFT's ionisation energy, or on G₀W₀'s levels from ωB97X-D3(BJ). Both have core potentials beyond Ne. On 1 measured peak cross section of a transition metal's compound, BEB on Hartree–Fock's levels is off by 0.30 Å² (2.0%), but that is too few to judge."], "members": [{"member": "Mo(CO)3(NH3)", "BEB on Hartree–Fock's levels": 17.6, "BEB on G₀W₀'s levels": 20.2}, {"member": "W(CO)3(NH3)", "BEB on Hartree–Fock's levels": 18.0, "BEB on G₀W₀'s levels": 20.6}, {"member": "Fe(CO)3(NH3)", "note": "In the reference determinant of CCSD(T), Fe(CO)3(NH3) is a mixture of spins (⟨S²⟩ is 2.49, against 2.00 for a pure triplet), which makes CCSD(T) and B2GP-PLYP-D3(BJ) less sure.", "BEB on Hartree–Fock's levels": 14.1, "BEB on G₀W₀'s levels": 17.5}, {"member": "Ru(CO)3(NH3)", "BEB on Hartree–Fock's levels": 17.2, "BEB on G₀W₀'s levels": 19.9}, {"member": "Ni(CO)3(NH3)", "BEB on Hartree–Fock's levels": 14.3, "BEB on G₀W₀'s levels": 17.0}, {"member": "Pt(CO)3(NH3)", "BEB on Hartree–Fock's levels": 16.8, "BEB on G₀W₀'s levels": 19.9}], "agreement": {"BEB on G₀W₀'s levels against BEB on Hartree–Fock's levels": {"on_each_member's_sign": {"agree": 6, "disagree": 0}, "on_each_pair's_order": {"agree": 13, "disagree": 1, "too_close_to_tell": 1}, "mean_difference": 2.85, "mean_absolute_difference_as_percent_of_the_mean_size": 17.4, "mean_absolute_difference_in_changes_between_members_as_percent_of_their_mean_size": 18.5}}}, {"quantity": "the mean static electronic polarisability, in Å³", "methods_and_checks": ["ωB97M-V without its VV10 term, in PySCF, with all electrons in x2c-TZVPPall and diffuse functions. The polarisability is the electronic part alone, from the dipole in small static fields. The check that follows covers only the members that are marked as within it. On 16 measured polarisabilities (of hydrides, halides, three metallocenes and OsO4), ωB97M-V is off by a mean of 0.31 Å³ (3.6%), which passes the limit of 6% that was set beforehand, as do its trends."], "members": [{"member": "Mo(CO)3(NH3)", "ωB97M-V": 14.9}, {"member": "W(CO)3(NH3)", "ωB97M-V": 16.1}, {"member": "Fe(CO)3(NH3)", "note": "In the reference determinant of CCSD(T), Fe(CO)3(NH3) is a mixture of spins (⟨S²⟩ is 2.49, against 2.00 for a pure triplet), which makes CCSD(T) and B2GP-PLYP-D3(BJ) less sure.", "ωB97M-V": 13.7}, {"member": "Ru(CO)3(NH3)", "ωB97M-V": 14.8}, {"member": "Ni(CO)3(NH3)", "ωB97M-V": 12.8}, {"member": "Pt(CO)3(NH3)", "ωB97M-V": 14.5}]}]}